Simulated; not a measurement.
{"formula": "Ba2Cu4Te4O11Cl4", "space_group": "P-1", "property": "magnetic ground state among collinear orders", "method": {"name": "r²SCAN", "program": "dft", "known_error": "On insulators without a U in our tests, it told rightly whether a magnet has a net moment or is an antiferromagnet in 124 of 135, missed measured ordered moments by 0.4 μB on average, and gave an order to 9 of 22 that really have none. Its competing phases and elements may have used any of our builds. Put on one zero, their energies agreed within 0.13 meV per atom in nine of ten, but about one magnetic run in fifty ended in another state."}, "notes": ["The moments are spins alone, and a site's is that within a sphere whose radius is about 0.4 of its atom's shortest bond.", "A label such as Cu1 counts that element's sites, in the structure's order.", "The values with spin–orbit coupling rest on a further run, with no atom moved and the spins started along c. All the others leave it out."], "caution": "Some of these results are doubtful; see the notes after them.", "values": {"magnetic_order": "antiferromagnetic", "kind_of_order_is_decided_in_this_method": true, "net_moment_μB_per_formula_unit": 0.0, "site_moments_μB": {"Cu1": [0.67, -0.67], "Cu4": [0.67, -0.67], "O1": [0.07, -0.07], "O2": [0.07, -0.07], "O4": [0.07, -0.07], "O6": [0.06, -0.06], "O7": [0.07, -0.07], "O9": [0.06, -0.06], "O10": [0.06, -0.06], "O11": [0.06, -0.06]}, "with_spin_orbit": {"sizes_of_spin_moments_μB": {"Cu": {"from": 0.0, "to": 0.67}}}, "without_it_on_the_same_k_points": {"sizes_of_spin_moments_μB": {"Cu": {"from": 0.0, "to": 0.67}}}, "list_of_orders": [{"order": "the ground state's order (spins opposed in all of the Cu1–Cu4 pairs at 5.40 Å, all at 5.44 Å, all of the Cu1–Cu1 pairs at 5.91 Å and none of the Cu1–Cu4 pairs at 7.94 Å)", "energy_meV_per_magnetic_atom": -14.7}, {"order": "spins opposed in all of the Cu1–Cu4 pairs at 5.40 Å, all at 5.44 Å, none of the Cu1–Cu1 pairs at 5.91 Å and all of the Cu1–Cu4 pairs at 7.94 Å", "energy_meV_per_magnetic_atom": -14.6}, {"order": "spins opposed in none of the Cu1–Cu4 pairs at 5.40 Å, all at 5.44 Å, none of the Cu1–Cu1 pairs at 5.91 Å and none of the Cu1–Cu4 pairs at 7.94 Å", "energy_meV_per_magnetic_atom": -8.1}, {"order": "parallel spins", "energy_meV_per_magnetic_atom": 0}]}, "structure": {"cell": {"a": 9.259, "b": 9.263, "c": 12.199, "alpha": 110.76, "beta": 98.45, "gamma": 108.36}, "sites": [["Ba", "2i", 0.0189, 0.2798, 0.0505], ["Ba", "2i", 0.4784, 0.2158, 0.9418], ["Cu", "2i", 0.187, 0.4013, 0.8309], ["Cu", "2i", 0.2266, 0.0975, 0.5147], ["Cu", "2i", 0.2968, 0.4121, 0.4633], ["Cu", "2i", 0.3152, 0.1008, 0.1707], ["Te", "2i", 0.0251, 0.9749, 0.7414], ["Te", "2i", 0.22, 0.7794, 0.2604], ["Te", "2i", 0.2704, 0.745, 0.7609], ["Te", "2i", 0.4507, 0.5246, 0.2375], ["Cl", "2i", 0.1258, 0.4609, 0.3457], ["Cl", "2i", 0.1581, 0.3186, 0.5878], ["Cl", "2i", 0.3698, 0.0424, 0.6429], ["Cl", "2i", 0.4742, 0.298, 0.4125], ["O", "2i", 0.0221, 0.6187, 0.1479], ["O", "2i", 0.0893, 0.0556, 0.1474], ["O", "2i", 0.1262, 0.9476, 0.336], ["O", "2i", 0.1648, 0.1965, 0.8505], ["O", "2i", 0.1938, 0.9077, 0.8462], ["O", "2i", 0.2285, 0.6355, 0.8633], ["O", "2i", 0.2787, 0.873, 0.1516], ["O", "2i", 0.3091, 0.5884, 0.154], ["O", "2i", 0.3308, 0.295, 0.1355], ["O", "2i", 0.4152, 0.4523, 0.8624], ["O", "2i", 0.48, 0.8851, 0.8606]], "relaxed_in": "r²SCAN", "starting_structure": "a calculated one from the Materials Project"}, "ground_state": {"method": "r²SCAN", "program": "dft", "energy_above_hull_meV_per_atom": 0}, "notes_on_the_results": {"notes": ["By their coarse meshes of k-points, the list's energies can be several meV off.", "Spins are opposed in all of the Cu1–Cu4 pairs at 5.40 Å and in all at 5.44 Å. The spins form alternating (0 1 −2) layers, 2.9 Å apart.", "This is the lowest state found from 15 collinear starts. The list's distances and energies, per magnetic atom, are from rougher runs with fewer k-points, on the structure relaxed from parallel spins. With the full k-points, and relaxed only where that promised a gain, this state lies 14.7 meV per magnetic atom below parallel spins. Relaxing this order promised next to no gain, so its structure is the one to which the parallel start relaxed. The list leaves out further states, from −8.1 up. In the list, the state at 0 is a metal. The atoms that count as magnetic here are half of the Cu.", "The ground state's band edges weren't searched for again with spin–orbit coupling, so its gap with that may be too wide.", "Without a U, the gap in r²SCAN of a compound with moments on an open d shell can be several times too narrow."]}}